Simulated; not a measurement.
{"formula": "LiZnN", "space_group": "F-43m", "property": "relaxed structure and ground state", "method": {"name": "BLYP", "program": "dft", "in_general": "The crystal is relaxed with density functional theory in a plane-wave PAW code, using BLYP, a GGA functional, with spin. DFT starts from a learned potential's guess (PET-MAD or PET-OMat) where that lies near the starting structure, and from the starting structure too where the guess goes far. A few collinear magnetic orders are tried wherever a moment survives, and the relaxation keeps the starting symmetry unless such an order lowers it. All this is at 0 K, for perfectly ordered crystals, without zero-point energy, spin–orbit coupling, a Hubbard U or long-range dispersion forces."}, "values": {"volume_Å3_per_atom": 10.31, "density_g_per_cm3": 4.63, "formation_energy_eV_per_atom": -0.299, "band_gap_eV": 0.49, "least_direct_gap_eV": 0.49, "magnetic_order": "none"}, "structure": {"cell": {"a": 4.983}, "sites": [["Li", "4a", 0, 0, 0], ["Zn", "4b", 0.5, 0.5, 0.5], ["N", "4c", 0.25, 0.25, 0.25]], "relaxed_in": "BLYP", "starting_structure": "a measured one from the Crystallography Open Database", "before_relaxation": {"space_group": "F-43m", "cell": {"a": 4.877}, "sites": [["Li", "4a", 0, 0, 0], ["Zn", "4b", 0.5, 0.5, 0.5], ["N", "4c", 0.25, 0.25, 0.25]]}}, "measured": ["Measured at an unlisted temperature: a = 4.877 Å (Juza and Hund, Naturwissenschaften 33, 121, 1946; COD 1528616). Cells that old were often given in kX units, and so may be 0.2% too short. The relaxed volume is 6.7% larger."], "notes_on_the_results": {"notes": ["Relaxed LiZnN: space group F-43m, 3 atoms in the primitive cell, 10.31 Å³ per atom, 4.63 g/cm³", "Neighbours: Li has 4 N at 2.16 Å and 6 Zn at 2.49 Å [LiN₄ tetrahedron]. Zn has 4 N at 2.16 Å and 6 Li at 2.49 Å [ZnN₄ tetrahedron]. N has 4 Li at 2.16 Å and 4 Zn at 2.16 Å [NLi₄Zn₄ cube]. The shortest Li–Li distance is 3.52 Å and Zn–Zn 3.52 Å.", "Formation energy: −0.299 eV per atom, from bcc Li (space group Im-3m), hcp Zn (space group P6_3/mmc) and N₂ molecules.", "Magnetism: no moments survive from a start with parallel spins.", "Band gap (BLYP): 0.49 eV, direct, at Γ."]}, "run_times": {"this_calculation": ["BLYP single point, 3 runs (3 atoms): from 3 s (7×7×7 k-mesh, spin-polarised) to 4 s (11×11×11 k-mesh) on 4 vCPUs (AMD EPYC), summing to 10 s.", "BLYP relaxation (3 atoms, 9×9×9 k-mesh, 5 steps): 3 s on 4 vCPUs (AMD EPYC).", "BLYP single point with band energies, 2 runs (3 atoms, 9×9×9 k-mesh): 3 s (bands at 2 k-points) and 4 s (bands at 132 k-points) on 4 vCPUs (AMD EPYC).", "Together these used 80 vCPU-seconds."]}}